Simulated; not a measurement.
{"formula": "Cs3TmY2Te6", "space_group": "C2/m", "property": "band gap", "method": {"name": "HSE06, without phonons or spin–orbit coupling, but for the values that name the coupling", "program": "our DFT code", "known_error": "In our tests on six semiconductors with 4f electrons in the core, HSE06's gap was narrower than the measured one, mostly an edge of absorption, by 0.35 eV on average and by up to 0.6."}, "notes": ["HSE06's band edges were sought on its k-mesh, at points where the ground state's bands lie at or near their edges, and where its own levels pointed to a narrower gap. So a place that symmetry doesn't fix is usually taken from those bands, and is only rough.", "Real 4f levels can lie within the gap, and absorb light below it.", "Coordinates of k are in the reciprocal axes of the conventional cell.", "The remaining notes are on the crystal's structure and ground state.", "Tm is calculated as trivalent, with its 4f electrons held in the core, so their moment and levels are left out. Its PAW file is pslibrary's, regenerated with an added f projector that was set by agreement with VASP.", "Tm's empty 4f level may really lie below the conduction band, and narrow the gap.", "The ground state's values with spin–orbit coupling are our DFT code's without it, plus the changes that VASP finds in r²SCAN, since our DFT code can't add it with our PAW files that hold 4f electrons in the core."], "caution": "The crystal's structure or ground state is in some doubt; see the notes after the results.", "values": {"band_gap_eV": 1.94, "gap_type": "indirect", "valence_top_at": "Γ", "conduction_bottom_at": "zone-boundary point k = (0, 1, 0)", "least_direct_gap_eV": 2.59, "least_direct_gap_at": "near k = (0.51, 0.29, −0.46)", "band_gap_with_spin_orbit_eV": 1.65, "least_direct_gap_with_spin_orbit_eV": 2.45}, "structure": {"cell": {"a": 7.766, "b": 13.451, "c": 9.221, "beta": 106.3}, "sites": [["Cs", "2a", 0, 0, 0], ["Cs", "4g", 0, 0.3319, 0], ["Tm", "2d", 0, 0.5, 0.5], ["Y", "4h", 0, 0.1665, 0.5], ["Te", "4i", 0.2341, 0, 0.6911], ["Te", "8j", 0.2283, 0.3351, 0.6904]], "relaxed_in": "r²SCAN+rVV10", "starting_structure": "a calculated one from the Alexandria database"}, "ground_state": {"method": "r²SCAN+rVV10", "program": "our DFT code", "energy_above_hull_meV_per_atom": 2, "band_gap_eV": 1.55, "band_gap_with_spin_orbit_eV": 1.26, "magnetic_order_without_4f_moments": "none"}, "notes_on_the_results": {"notes": ["The gap with spin–orbit coupling is HSE06's, less the 0.29 eV that the coupling takes from the gap in VASP's r²SCAN on this structure. That is only an estimate, and may be too wide, since VASP's band edges weren't searched for. The least direct gap with it is estimated in the same way. The coupling can't be added in our DFT code, since our PAW files with 4f electrons in the core are only scalar-relativistic.", "The remaining notes are on the crystal's structure and ground state.", "The ground state's band edges weren't searched for again with spin–orbit coupling, so its gap with that may be too wide."]}, "run_times": {"this_property": ["Our DFT code, HSE06 single point with band energies (12 atoms, 3×3×3 k-mesh, bands at 8 k-points): 5.7 min on 16 vCPUs (Intel Xeon)."]}}